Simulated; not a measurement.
{"series": "Al adatoms at steps of Ni", "what_changes": "the step", "about": "These values are gathered from the members' own records, and the series may have further members that aren't given here. A pair of members is compared in the methods that have both. The methods disagree on it if two put it in opposite orders, each by more than any stated margin, and it's otherwise too close to tell if one is within that margin. Signs are counted likewise. A percentage is null where the mean size is within the margin. Agreement between methods doesn't show that they're right.", "quantities": [{"quantity": "barrier for hopping along the step's foot, in eV", "methods_and_checks": ["Plane-wave PAW in the DFT code. Sites and paths were searched on a learned potential that was corrected to each member's first method, and were converged in every semilocal one, while any hybrid's values are single points. The steps lie only four to six rows apart, and wider terraces weren't tried. That, the slab's thinness and its k-mesh can each move a small value by a large part of itself. A barrier for hopping is the highest saddle on the lowest route that was found from the adatom's lowest site to a copy of it, less that site's energy. Against 5 measured barriers along steps, r²SCAN+rVV10's median error is 35% (0.27 eV), and against 10 measured Ehrlich–Schwoebel barriers it is 0.15 eV (120% of their mean size), with 0.68 eV the worst. PBEsol's are 39% and 136%, and RPBE's 30% and 98%. Always guessing the median measured value would err by 18% and 0.05 eV (44%), so both miss our marks. It was noticed afterwards that one measured descent probably counts from a trap at the step's brink. Counted so, r²SCAN+rVV10's median error falls to 0.10 eV (85%), which still misses. Real steps have kinks, at which descent can be easier."], "members": [{"member": "a B step (with a triangular microfacet) of Ni(111)", "RPBE": 0.263, "r²SCAN+rVV10": 0.269}, {"member": "a close-packed step of Ni(100)", "RPBE": 0.404, "r²SCAN+rVV10": 0.484}, {"member": "an A step (with a square microfacet) of Ni(111)", "RPBE": 0.369, "r²SCAN+rVV10": 0.391}], "agreement": {"margin": 0.02, "r²SCAN+rVV10 against RPBE": {"on_each_member's_sign": {"agree": 3, "disagree": 0}, "on_each_pair's_order": {"agree": 3, "disagree": 0}, "mean_difference": 0.036, "mean_absolute_difference_as_percent_of_the_mean_size": 10.4, "mean_absolute_difference_in_changes_between_members_as_percent_of_their_mean_size": 52.5}}}, {"quantity": "Ehrlich–Schwoebel barrier, by a hop, in eV", "methods_and_checks": ["Plane-wave PAW in the DFT code. Sites and paths were searched on a learned potential that was corrected to each member's first method, and were converged in every semilocal one, while any hybrid's values are single points. The steps lie only four to six rows apart, and wider terraces weren't tried. That, the slab's thinness and its k-mesh can each move a small value by a large part of itself. An Ehrlich–Schwoebel barrier is the descent's saddle less that of the terrace's hop. Against 5 measured barriers along steps, r²SCAN+rVV10's median error is 35% (0.27 eV), and against 10 measured Ehrlich–Schwoebel barriers it is 0.15 eV (120% of their mean size), with 0.68 eV the worst. PBEsol's are 39% and 136%, and RPBE's 30% and 98%. Always guessing the median measured value would err by 18% and 0.05 eV (44%), so both miss our marks. It was noticed afterwards that one measured descent probably counts from a trap at the step's brink. Counted so, r²SCAN+rVV10's median error falls to 0.10 eV (85%), which still misses. Real steps have kinks, at which descent can be easier."], "members": [{"member": "a B step (with a triangular microfacet) of Ni(111)", "RPBE": 0.444, "r²SCAN+rVV10": 0.43}, {"member": "a close-packed step of Ni(100)", "RPBE": 0.302, "r²SCAN+rVV10": 0.536}, {"member": "an A step (with a square microfacet) of Ni(111)", "RPBE": 0.425, "r²SCAN+rVV10": 0.488}], "agreement": {"margin": 0.02, "r²SCAN+rVV10 against RPBE": {"on_each_member's_sign": {"agree": 3, "disagree": 0}, "on_each_pair's_order": {"agree": 0, "disagree": 2, "too_close_to_tell": 1}, "mean_difference": 0.0943, "mean_absolute_difference_as_percent_of_the_mean_size": 26.6, "mean_absolute_difference_in_changes_between_members_as_percent_of_their_mean_size": 174.6}}}, {"quantity": "Ehrlich–Schwoebel barrier, by exchange, in eV", "methods_and_checks": ["Plane-wave PAW in the DFT code. Sites and paths were searched on a learned potential that was corrected to each member's first method, and were converged in every semilocal one, while any hybrid's values are single points. The steps lie only four to six rows apart, and wider terraces weren't tried. That, the slab's thinness and its k-mesh can each move a small value by a large part of itself. An Ehrlich–Schwoebel barrier is the descent's saddle less that of the terrace's hop. Against 5 measured barriers along steps, r²SCAN+rVV10's median error is 35% (0.27 eV), and against 10 measured Ehrlich–Schwoebel barriers it is 0.15 eV (120% of their mean size), with 0.68 eV the worst. PBEsol's are 39% and 136%, and RPBE's 30% and 98%. Always guessing the median measured value would err by 18% and 0.05 eV (44%), so both miss our marks. It was noticed afterwards that one measured descent probably counts from a trap at the step's brink. Counted so, r²SCAN+rVV10's median error falls to 0.10 eV (85%), which still misses. Real steps have kinks, at which descent can be easier."], "members": [{"member": "a B step (with a triangular microfacet) of Ni(111)", "RPBE": 0.161, "r²SCAN+rVV10": 0.226}, {"member": "a close-packed step of Ni(100)", "RPBE": 0.091, "r²SCAN+rVV10": 0.34}, {"member": "an A step (with a square microfacet) of Ni(111)", "RPBE": 0.308, "r²SCAN+rVV10": 0.453}], "agreement": {"margin": 0.02, "r²SCAN+rVV10 against RPBE": {"on_each_member's_sign": {"agree": 3, "disagree": 0}, "on_each_pair's_order": {"agree": 2, "disagree": 1}, "mean_difference": 0.153, "mean_absolute_difference_as_percent_of_the_mean_size": 82.0, "mean_absolute_difference_in_changes_between_members_as_percent_of_their_mean_size": 84.8}}}, {"quantity": "energy at the step's foot, from the terrace, in eV", "methods_and_checks": ["Plane-wave PAW in the DFT code. Sites and paths were searched on a learned potential that was corrected to each member's first method, and were converged in every semilocal one, while any hybrid's values are single points. The steps lie only four to six rows apart, and wider terraces weren't tried. That, the slab's thinness and its k-mesh can each move a small value by a large part of itself. It is negative where the step's foot binds the adatom more strongly than the terrace does. It wasn't checked against measurements."], "members": [{"member": "a B step (with a triangular microfacet) of Ni(111)", "RPBE": -0.75, "r²SCAN+rVV10": -0.928}, {"member": "a close-packed step of Ni(100)", "RPBE": -0.489, "r²SCAN+rVV10": -0.448}, {"member": "an A step (with a square microfacet) of Ni(111)", "RPBE": -0.898, "r²SCAN+rVV10": -0.997}], "agreement": {"margin": 0.02, "r²SCAN+rVV10 against RPBE": {"on_each_member's_sign": {"agree": 3, "disagree": 0}, "on_each_pair's_order": {"agree": 3, "disagree": 0}, "mean_difference": -0.0787, "mean_absolute_difference_as_percent_of_the_mean_size": 14.9, "mean_absolute_difference_in_changes_between_members_as_percent_of_their_mean_size": 53.5}}}, {"quantity": "adsorption energy at the step's foot, in eV", "methods_and_checks": ["Plane-wave PAW in the DFT code. Sites and paths were searched on a learned potential that was corrected to each member's first method, and were converged in every semilocal one, while any hybrid's values are single points. The steps lie only four to six rows apart, and wider terraces weren't tried. That, the slab's thinness and its k-mesh can each move a small value by a large part of itself. An adsorption energy is from the clean slab and the free atom, and is negative where the atom binds. Against 26 measured adsorption energies of metal atoms, nearly all on metals, r²SCAN+rVV10's median error is 26% (0.53 eV; always guessing the measured median gives 15%), and it binds too strongly in 21. That misses our mark of 10%."], "members": [{"member": "a B step (with a triangular microfacet) of Ni(111)", "RPBE": -4.192, "r²SCAN+rVV10": -4.895}, {"member": "a close-packed step of Ni(100)", "RPBE": -4.373, "r²SCAN+rVV10": -5.109}, {"member": "an A step (with a square microfacet) of Ni(111)", "RPBE": -4.357, "r²SCAN+rVV10": -5.04}], "agreement": {"margin": 0.02, "r²SCAN+rVV10 against RPBE": {"on_each_member's_sign": {"agree": 3, "disagree": 0}, "on_each_pair's_order": {"agree": 2, "disagree": 0, "too_close_to_tell": 1}, "mean_difference": -0.707, "mean_absolute_difference_as_percent_of_the_mean_size": 16.4, "mean_absolute_difference_in_changes_between_members_as_percent_of_their_mean_size": 29.3}}}]}